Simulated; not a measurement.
{"formula": "LaPtIn2", "space_group": "Cmcm", "property": "electric field gradients and quadrupole couplings", "method": {"name": "r²SCAN", "program": "dft", "known_error": "These runs use's own PAW data, which differ from the ground state's."}, "notes": ["The gradients are for atoms at rest. Vzz is the tensor's principal value of largest size. A coupling is the size of eQVzz/h, for the isotope's tabulated quadrupole moment Q (Stone, IAEA, INDC(NDS)-0833, 2021).", "Spin–orbit coupling is left out, which can move the gradients at and beside Pt and In. In our tests it moved some heavy elements' by next to nothing, and Bi's in Bi₂Se₃ by over half.", "We haven't compared a gradient at Pt with measurement, so the known error doesn't cover it."], "caution": "Some of these results are doubtful; see the notes after them.", "structure": {"cell": {"a": 4.588, "b": 10.911, "c": 7.603}, "sites": [["La", "4c", 0, 0.0736, 0.25], ["Pt", "4c", 0, 0.7889, 0.25], ["In", "8f", 0, 0.3583, 0.052]], "relaxed_in": "r²SCAN", "starting_structure": "a calculated one from the Alexandria database"}, "values": {"sites": {"La": {"Vzz_1e21_V_per_m2": 12.9, "asymmetry": 0.58, "isotope": "139La", "quadrupole_coupling_size_MHz": 64.1, "highest_NQR_line_MHz": 13.3}, "Pt": {"Vzz_1e21_V_per_m2": -7.14, "asymmetry": 0.99}, "In": {"Vzz_1e21_V_per_m2": 8.32, "asymmetry": 0.17, "isotope": "115In", "quadrupole_coupling_size_MHz": 155, "highest_NQR_line_MHz": 25.8}}}, "ground_state": {"method": "r²SCAN", "program": "dft", "energy_above_hull_meV_per_atom": 4, "magnetic_order": "none"}, "notes_on_the_results": {"notes": ["By Löwdin's projections in the DFT code, Pt's d orbitals hold 9.01 electrons, and dxy + dx²−y² − (dxz + dyz)/2 − dz² is −0.04, with z along the axis of Vzz. These counts move charge from anions to cations, so they compare only between sites with like neighbours, and to about 0.03 electron. A positive imbalance makes Vzz more positive, but uneven p orbitals, which aren't counted, often outweigh it.", "The gradient at Pt is what is left of large parts that cancel.", "At La and In, a coarser mesh of k-points may change the gradient by up to a quarter, or by 0.04 × 10²¹ V/m² where it is small.", "Where the asymmetry is near 1, Vzz's sign and axis say little."]}, "run_times": {"this_property": ["r²SCAN single point with electric field gradients (8 atoms, 2,240 k-points): 64 s on 4 vCPUs (Intel Xeon).", "r²SCAN single point with electric field gradients on a coarser k-mesh as a check (8 atoms, 960 k-points): 40 s on 4 vCPUs (Intel Xeon).", "r²SCAN single point (8 atoms, 540 k-points): 34 s on 4 vCPUs (AMD EPYC).", "Together these used 9.2 vCPU-minutes."]}}